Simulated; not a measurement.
{"formula": "CaCuO2", "space_group": "Pnma", "property": "magnetic ground state among collinear orders", "method": {"name": "r²SCAN+U (U = 3 eV on Cu)", "program": "dft", "known_error": "It can choose the wrong order, or give one to a crystal that really has none, and on three antiferromagnets of divalent Cu in our tests, r²SCAN with a U made the strongest coupling 1.3 to 1.9 times the measured one. Its competing phases and elements may have used any of our builds. Put on one zero, their energies agreed within 0.13 meV per atom in nine of ten, but about one magnetic run in fifty ended in another state."}, "notes": ["The moments are spins alone, and a site's is that within a sphere whose radius is about 0.4 of its atom's shortest bond.", "A label such as O2 counts that element's sites, in the structure's order.", "In our tests on ten oxides and oxychlorides of divalent Cu, the gap in r²SCAN with a U missed measured ones by 0.4 eV on average, and was from 1.0 too narrow to 0.4 too wide."], "caution": "Some of these results are doubtful; see the notes after them.", "structure": {"cell": {"a": 5.36, "b": 3.245, "c": 10.543}, "sites": [["Ca", "4c", 0.0801, 0.25, 0.1398], ["Cu", "4c", 0.4383, 0.25, 0.8884], ["O", "4c", 0.1741, 0.25, 0.7625], ["O", "4c", 0.228, 0.25, 0.4983]], "relaxed_in": "r²SCAN+U (U = 3 eV on Cu)", "starting_structure": "a calculated one from the Alexandria database"}, "values": {"magnetic_order": "antiferromagnetic", "kind_of_order_is_decided_in_this_method": true, "net_moment_μB_per_formula_unit": 0.0, "site_moments_μB": {"Cu": [0.61, -0.61], "O2": [0.14, -0.14]}, "list_of_orders": [{"order": "the ground state's order (spins opposed in none of the Cu–Cu pairs at 2.93 Å and all at 3.99 Å)", "energy_meV_per_magnetic_atom": -101}, {"order": "spins opposed in half of the Cu–Cu pairs at 2.93 Å and all at 3.99 Å", "energy_meV_per_magnetic_atom": -99}, {"order": "spins opposed in all of the Cu–Cu pairs at 2.93 Å and all at 3.99 Å", "energy_meV_per_magnetic_atom": -93}, {"order": "spins opposed in none of the Cu–Cu pairs at 2.93 Å and half at 3.99 Å", "energy_meV_per_magnetic_atom": -56}, {"order": "parallel spins", "energy_meV_per_magnetic_atom": 0}]}, "ground_state": {"method": "r²SCAN+U", "program": "dft", "energy_above_hull_meV_per_atom": 30}, "notes_on_the_results": {"notes": ["By their coarse meshes of k-points, the list's energies can be several meV off.", "Another structure of this formula, one from the Materials Project in space group P4/mmm, lies 18 meV per atom below the crystal.", "Spins are parallel out to 3.25 Å, and opposed in all of the Cu–Cu pairs at 3.96 Å and in all at 5.12 Å. The spins form (001) layers 2.4 to 2.9 Å apart, two up and two down. The pairs that O bridges at over 140° are Cu–O–Cu at 3.96 Å (172°), all opposed.", "This is the lowest state found from 11 collinear starts. The list's distances and energies, per Cu, are from rougher runs with fewer k-points, on the structure relaxed from parallel spins. With the two compared states relaxed and with the full k-points, this state lies 104 meV per Cu below parallel spins. In rougher runs, whose k-points may differ, another magnetic order lies only 1.0 meV per Cu above the one that is given, and has a gap in r²SCAN+U that is about 0.3 eV wider. The list leaves out further states, from −53 up.", "The electrons with a U may settle in several states, and this is the lowest that a search found in this cell."]}}